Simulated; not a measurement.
{"formula": "Ti2Nb4C3P3", "space_group": "C2/c", "property": "relaxed structure and formation energy", "method": {"name": "r²SCAN", "program": "dft", "known_error": "On compounds other than oxides and halides in our tests, it missed measured formation enthalpies by 0.06 eV per atom and volumes by 1.6% on average. Its competing phases and elements may have used any of our builds. Put on one zero, their energies agreed within 0.13 meV per atom in nine of ten, but about one magnetic run in fifty ended in another state."}, "notes": ["A learned potential took the relaxation's first steps, and DFT finished it. No distortion of lower symmetry was looked for, except any that an order of spins or orbitals brings, so the crystal may be unstable against one.", "The hull is built from a list of measured and predicted phases of these elements, in the same method. Most of those were relaxed by a learned potential and then loosely by DFT, which in a few left the potential's cell as it was.", "In our tests the cohesive energies of 22 transition metals missed by 0.4 eV per atom on average, and a compound carries its elements' errors in proportion.", "The states at the Fermi level are averaged over about 0.1 eV.", "A label such as Nb1 counts that element's sites, in the structure's order.", "The formation energy is relative to ω-Ti (lower in r²SCAN than its usual form), bcc Nb, graphite and black P (measured enthalpies usually start from red P or else from white P, which lies higher).", "Our list of phases has no other structure of this formula, so none was compared."], "values": {"formation_energy_eV_per_atom": -1.012, "energy_above_hull_meV_per_atom": 0, "cohesive_energy_eV_per_atom": 6.69, "band_gap_eV": 0.0, "states_at_fermi_level_per_eV_per_atom": 0.25, "unenhanced_sommerfeld_coefficient_mJ_per_K2_per_mol_of_atoms": 0.58, "density_g_per_cm3": 6.22, "volume_Å3_per_atom": 13.27, "magnetic_order": "none", "dimensions_of_bonding": 3, "is_polar": false, "nearest_neighbours_Å": {"Ti–C": 2.18, "Nb–C": 2.21, "Ti–P": 2.51}, "neighbours": {"Ti": "3 C (2 at 2.18 and 1 at 2.22 Å), 3 P (1 at 2.51 and 2 at 2.52 Å), 2 Ti at 2.97 and 3.44 Å and 8 Nb at 2.98 to 3.28 Å [TiC₃P₃ octahedron, angles 78 to 95°]", "Nb1 and Nb2": "3 C at 2.21 to 2.25 Å, 3 P at 2.56 to 2.57 Å, 4 Ti at 2.98 to 3.28 Å and 6 Nb at 2.99 to 3.43 Å [NbC₃P₃ octahedron, angles 80 to 96°]", "C1": "4 Nb at 2.21 Å and 2 Ti at 2.22 Å", "C2": "2 Ti at 2.18 Å and 4 Nb (2 at 2.21 and 2 at 2.25 Å)", "P1 and P2": "2 Ti at 2.51 to 2.52 Å and 4 Nb at 2.56 to 2.57 Å"}, "lowest_mixture_of_other_formulas": [{"formula": "Ti5NbC6", "space_group": "C2/m", "share_of_atoms": 0.4, "formation_energy_eV_per_atom": -0.95, "structure_is_from": "Alexandria"}, {"formula": "NbP", "space_group": "I4_1md", "share_of_atoms": 0.3, "formation_energy_eV_per_atom": -1.107, "structure_is_from": "the Materials Project"}, {"formula": "Nb3CP2", "space_group": "P6_3/mmc", "share_of_atoms": 0.3, "formation_energy_eV_per_atom": -0.986, "structure_is_from": "our own calculations"}], "energy_above_that_mixture_meV_per_atom": -4}, "structure": {"cell": {"a": 9.793, "b": 5.661, "c": 11.942, "beta": 105.85}, "sites": [["Ti", "8f", 0.0491, 0.0826, 0.8997], ["Nb", "8f", 0.1168, 0.415, 0.1007], ["Nb", "8f", 0.2173, 0.4171, 0.3994], ["C", "4c", 0.25, 0.25, 0], ["C", "8f", 0.0813, 0.2438, 0.5], ["P", "4e", 0, 0.5928, 0.25], ["P", "8f", 0.1619, 0.0787, 0.2499]], "relaxed_in": "r²SCAN", "before_relaxation": {"source": "a calculated one from the Open Quantum Materials Database", "space_group": "C2/c", "cell": {"a": 9.803, "b": 5.659, "c": 12.013, "beta": 105.78}, "sites": [["Ti", "8f", 0.0494, 0.0827, 0.9003], ["Nb", "8f", 0.1168, 0.4152, 0.1012], ["Nb", "8f", 0.2171, 0.4173, 0.399], ["C", "4c", 0.25, 0.25, 0], ["C", "8f", 0.0815, 0.2442, 0.5], ["P", "4e", 0, 0.5944, 0.25], ["P", "8f", 0.1611, 0.0774, 0.2499]]}}, "notes_on_the_results": {"notes": ["Through its 3 C and 3 P, Ti shares a face with 1 Ti, edges with 1 Ti and 8 Nb, and corners with 1 Ti (Ti–C–Ti 180°) and 8 Nb. Through its 3 C and 3 P, each Nb shares a face with 1 Nb, edges with 4 Ti and 5 Nb, and corners with 4 Ti and 5 Nb (Nb–C/P–Nb 134 to 180°).", "No lower state came from starting with parallel or opposed spins."]}, "run_times": {"relaxation_and_ground_state": ["The learned potential PET-MAD, first guess at the structure, which DFT may not use (24 atoms): 10 s on 4 vCPUs (AMD EPYC).", "r²SCAN single point (24 atoms, 32 k-points, spin-polarised): 26 s on 4 vCPUs (AMD EPYC).", "r²SCAN single point, 11 runs: from 7 s (24 atoms, 96 k-points, spin-polarised, light settings) to 44 s (48 atoms, 60 k-points, spin-polarised, light settings) on 16 vCPUs (AMD EPYC), summing to 3.4 min.", "r²SCAN relaxation (24 atoms, 144 k-points, 5 steps): 13 s on 16 vCPUs (AMD EPYC).", "r²SCAN single point with band energies (24 atoms, 144 k-points, bands at 219 k-points): 42 s on 16 vCPUs (AMD EPYC).", "Together these used 71 vCPU-minutes."]}}